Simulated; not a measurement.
{"material": "Si₀.₆₂₅Ge₀.₃₁₂₅Sn₀.₀₆₂₅/Si₀.₇₅Ge₀.₁₂₅Sn₀.₁₂₅ on Ge(001)", "family": "junctions of silicon, germanium and tin", "design": {"substrate": "Ge", "face": "001", "first": "Si0.625Ge0.3125Sn0.0625", "second": "Si0.75Ge0.125Sn0.125"}, "junction": "Si₀.₆₂₅Ge₀.₃₁₂₅Sn₀.₀₆₂₅/Si₀.₇₅Ge₀.₁₂₅Sn₀.₁₂₅ on Ge(001)", "substrate": "Ge", "face": "001", "method": "VASP. Each layer is strained to the substrate's lattice and relaxed in r²SCAN+rVV10. Its band edges are HSE06's, plus the shift that spin–orbit coupling gives the valence edge in r²SCAN. A superlattice of the two, relaxed in r²SCAN, lines them up. An alloy's conduction edge is the centre of its lowest unfolded valley. Its valence edge comes from the centre of its cell's three top levels, split again by the standard three-band formula, with its parents' calculated splitting under this strain and the cell's own strength of spin–orbit coupling.", "check_against_measurements": {"summary": "Against 19 measured junctions on (001), the barrier for holes missed by 0.10 eV on average, which passed narrowly. Most were measured by only one laboratory each, 17 have pure silicon as one side, and only three differ in tin, by up to 10%. The four barriers for electrons all join silicon to alloys with at most 35% germanium, so those in germanium-rich or tin alloys are unchecked, as are junctions of germanium with its tin alloys, the (110) face and the gaps.", "properties": {"barrier for holes": {"bar": "met", "least_change_taken_as_resolved": "0.2 eV"}, "barrier for electrons": {"bar": "missed, with only four measured junctions against the six needed, though those were 0.05 eV off on average", "least_change_taken_as_resolved": "0.2 eV"}}}, "limits": "The atoms are at rest and the interfaces abrupt. Each layer is taken as coherent and uniform, whether or not it could be grown so. This method's gaps are mostly too small, by up to about 0.3 eV in cubic III–V compounds, 0.5 in cubic II–VI ones and 0.9 in ZnO, so it can close a narrow gap that is really open. Against the centre of the top levels in cells of 256 atoms, in r²SCAN without spin–orbit coupling, an alloy's valence edge was mostly within 0.04 eV, but up to 0.12 too low in alloys of very unlike anions, whose highest, partly localised level lay up to 0.18 above it. The small cell also mixes the valleys, so the conduction edge can lie 0.3 eV above the cell's lowest level, and is then uncertain by about 0.1.", "definition": "A barrier is the step in energy that a carrier meets in passing from the first layer into the second, as the mean of the superlattice's two interfaces. For electrons it is the second layer's conduction edge less the first's, and for holes the first layer's valence edge less the second's.", "barriers_eV": {"HSE06": {"electrons": -0.021, "holes": 0.032}, "HSE06 with spin–orbit coupling": {"electrons": -0.021, "holes": 0.015}}, "alignment_as_calculated": "of type II, with electrons in the second layer and holes in the first, whose edges lie 0.67 eV apart, though its smaller barrier is near enough to zero for the method's error to change the type", "first_layer": {"material": "Si0.625Ge0.3125Sn0.0625", "cell": "one special quasirandom structure of 32 atoms", "unstrained_a_by_Vegards_law_A": 5.569, "mean_strain_in_plane_percent": 1.45, "strain_along_growth_axis_percent": -1.33, "mean_tensile_stress_in_plane_GPa": 2.4, "mean_bond_lengths_A": {"Ge–Ge": 2.463, "Ge–Sn": 2.587, "Si–Ge": 2.417, "Si–Si": 2.382, "Si–Sn": 2.551}, "band_gap_eV": {"HSE06": 0.715, "HSE06 with spin–orbit coupling": 0.69}, "HSE06_valleys_above_conduction_edge_eV": {"Δ": [0.3, 0.3, 0.0], "X": [0.37, 0.39, 0.14], "L": [0.59, 0.59, 0.61, 0.6], "Γ": [1.56]}, "splitting_of_top_two_valence_bands_from_its_parents_under_this_strain_eV": 0.153, "small_cells_own_highest_level_above_the_valence_edge_eV": -0.028, "structure_before_relaxing": {"cell_A": [[7.99, 0.0, 0.0], [0.0, 7.99, 0.0], [0.0, 0.0, 10.988]], "symbols": ["Ge", "Ge", "Si", "Si", "Si", "Si", "Ge", "Sn", "Si", "Ge", "Si", "Si", "Ge", "Ge", "Si", "Ge", "Si", "Si", "Sn", "Si", "Si", "Si", "Si", "Si", "Si", "Ge", "Si", "Si", "Si", "Si", "Ge", "Ge"], "positions_A": [[0.0, 0.0, 0.687], [1.998, 0.0, 2.06], [1.998, 1.998, 3.434], [0.0, 1.998, 4.807], [0.0, 0.0, 6.181], [1.998, 0.0, 7.554], [1.998, 1.998, 8.928], [0.0, 1.998, 10.301], [0.0, 3.995, 0.687], [1.998, 3.995, 2.06], [1.998, 5.993, 3.434], [0.0, 5.993, 4.807], [0.0, 3.995, 6.181], [1.998, 3.995, 7.554], [1.998, 5.993, 8.928], [0.0, 5.993, 10.301], [3.995, 0.0, 0.687], [5.993, 0.0, 2.06], [5.993, 1.998, 3.434], [3.995, 1.998, 4.807], [3.995, 0.0, 6.181], [5.993, 0.0, 7.554], [5.993, 1.998, 8.928], [3.995, 1.998, 10.301], [3.995, 3.995, 0.687], [5.993, 3.995, 2.06], [5.993, 5.993, 3.434], [3.995, 5.993, 4.807], [3.995, 3.995, 6.181], [5.993, 3.995, 7.554], [5.993, 5.993, 8.928], [3.995, 5.993, 10.301]]}, "structure_after_relaxing": {"cell_A": [[7.99, 0.0, 0.0], [0.0, 7.99, 0.0], [0.0, 0.0, 10.99]], "symbols": ["Ge", "Ge", "Si", "Si", "Si", "Si", "Ge", "Sn", "Si", "Ge", "Si", "Si", "Ge", "Ge", "Si", "Ge", "Si", "Si", "Sn", "Si", "Si", "Si", "Si", "Si", "Si", "Ge", "Si", "Si", "Si", "Si", "Ge", "Ge"], "positions_A": [[-0.008, -0.109, 0.771], [2.049, -0.009, 2.127], [2.007, 1.999, 3.494], [0.112, 1.965, 4.887], [0.019, -0.011, 6.202], [2.017, -0.053, 7.525], [2.115, 1.964, 8.858], [-0.036, 2.013, 10.293], [0.021, 4.103, 0.747], [2.02, 4.009, 2.109], [2.023, 5.995, 3.505], [-0.009, 6.027, 4.796], [-0.012, 4.006, 6.177], [2.045, 4.049, 7.541], [2.008, 6.022, 8.902], [0.04, 5.972, 10.265], [4.009, 0.0, 0.674], [5.946, -0.132, 2.023], [5.988, 1.974, 3.453], [3.887, 1.995, 4.912], [3.975, -0.032, 6.176], [5.97, 0.014, 7.495], [5.868, 1.995, 8.821], [4.028, 1.986, 10.311], [3.982, 3.992, 0.649], [5.975, 4.131, 2.009], [5.963, 6.023, 3.474], [4.001, 5.996, 4.82], [4.002, 4.024, 6.151], [5.941, 3.978, 7.508], [5.981, 5.991, 8.873], [3.956, 6.002, 10.29]]}}, "second_layer": {"material": "Si0.75Ge0.125Sn0.125", "cell": "one special quasirandom structure of 32 atoms", "unstrained_a_by_Vegards_law_A": 5.597, "mean_strain_in_plane_percent": 0.95, "strain_along_growth_axis_percent": -0.93, "mean_tensile_stress_in_plane_GPa": 1.6, "mean_bond_lengths_A": {"Ge–Ge": 2.435, "Ge–Sn": 2.571, "Si–Ge": 2.432, "Si–Si": 2.382, "Si–Sn": 2.549, "Sn–Sn": 2.706}, "band_gap_eV": {"HSE06": 0.726, "HSE06 with spin–orbit coupling": 0.684}, "HSE06_valleys_above_conduction_edge_eV": {"Δ": [0.23, 0.22, 0.0], "X": [0.3, 0.3, 0.07], "L": [0.69, 0.7, 0.69, 0.68], "Γ": [1.66]}, "splitting_of_top_two_valence_bands_from_its_parents_under_this_strain_eV": 0.092, "small_cells_own_highest_level_above_the_valence_edge_eV": -0.015, "structure_before_relaxing": {"cell_A": [[7.99, 0.0, 0.0], [0.0, 7.99, 0.0], [0.0, 0.0, 11.095]], "symbols": ["Si", "Si", "Si", "Si", "Si", "Si", "Si", "Si", "Si", "Si", "Si", "Ge", "Si", "Si", "Si", "Sn", "Sn", "Si", "Ge", "Si", "Sn", "Ge", "Ge", "Si", "Si", "Si", "Si", "Si", "Si", "Si", "Sn", "Si"], "positions_A": [[0.0, 0.0, 0.693], [1.998, 0.0, 2.08], [1.998, 1.998, 3.467], [0.0, 1.998, 4.854], [0.0, 0.0, 6.241], [1.998, 0.0, 7.628], [1.998, 1.998, 9.015], [0.0, 1.998, 10.402], [0.0, 3.995, 0.693], [1.998, 3.995, 2.08], [1.998, 5.993, 3.467], [0.0, 5.993, 4.854], [0.0, 3.995, 6.241], [1.998, 3.995, 7.628], [1.998, 5.993, 9.015], [0.0, 5.993, 10.402], [3.995, 0.0, 0.693], [5.993, 0.0, 2.08], [5.993, 1.998, 3.467], [3.995, 1.998, 4.854], [3.995, 0.0, 6.241], [5.993, 0.0, 7.628], [5.993, 1.998, 9.015], [3.995, 1.998, 10.402], [3.995, 3.995, 0.693], [5.993, 3.995, 2.08], [5.993, 5.993, 3.467], [3.995, 5.993, 4.854], [3.995, 3.995, 6.241], [5.993, 3.995, 7.628], [5.993, 5.993, 9.015], [3.995, 5.993, 10.402]]}, "structure_after_relaxing": {"cell_A": [[7.99, 0.0, 0.0], [0.0, 7.99, 0.0], [0.0, 0.0, 11.09]], "symbols": ["Si", "Si", "Si", "Si", "Si", "Si", "Si", "Si", "Si", "Si", "Si", "Ge", "Si", "Si", "Si", "Sn", "Sn", "Si", "Ge", "Si", "Sn", "Ge", "Ge", "Si", "Si", "Si", "Si", "Si", "Si", "Si", "Sn", "Si"], "positions_A": [[0.021, 0.137, 0.834], [1.91, 0.036, 2.23], [1.987, 2.037, 3.487], [0.058, 2.018, 4.87], [0.062, 0.038, 6.224], [1.913, 0.016, 7.71], [1.968, 2.035, 9.021], [0.032, 2.031, 10.461], [0.016, 3.873, 0.823], [1.987, 3.956, 2.104], [1.989, 5.952, 3.444], [0.013, 5.966, 4.871], [0.026, 3.952, 6.224], [1.993, 3.972, 7.577], [2.051, 5.95, 8.913], [0.109, 5.986, 10.536], [3.969, 0.01, 0.703], [6.079, -0.002, 2.178], [6.012, 2.033, 3.496], [3.953, 2.113, 4.747], [3.951, 0.021, 6.164], [6.098, 0.124, 7.583], [6.026, 2.077, 9.035], [3.965, 2.115, 10.325], [3.954, 3.973, 0.707], [5.988, 3.994, 2.055], [6.01, 5.955, 3.443], [3.995, 5.87, 4.741], [3.971, 3.96, 6.173], [5.995, 3.885, 7.449], [5.922, 5.936, 8.929], [3.859, 5.865, 10.383]]}}, "superlattice_before_relaxing": {"cell_A": [[7.99, 0.0, 0.0], [0.0, 7.99, 0.0], [0.0, 0.0, 33.12]], "symbols": ["Ge", "Ge", "Si", "Si", "Si", "Si", "Ge", "Sn", "Si", "Ge", "Si", "Si", "Ge", "Ge", "Si", "Ge", "Si", "Si", "Sn", "Si", "Si", "Si", "Si", "Si", "Si", "Ge", "Si", "Si", "Si", "Si", "Ge", "Ge", "Ge", "Ge", "Si", "Si", "Si", "Ge", "Si", "Si", "Si", "Si", "Sn", "Si", "Si", "Ge", "Si", "Si", "Si", "Si", "Si", "Si", "Si", "Si", "Si", "Si", "Si", "Si", "Si", "Ge", "Si", "Si", "Si", "Sn", "Sn", "Si", "Ge", "Si", "Sn", "Ge", "Ge", "Si", "Si", "Si", "Si", "Si", "Si", "Si", "Sn", "Si", "Si", "Si", "Si", "Si", "Si", "Si", "Si", "Ge", "Sn", "Si", "Ge", "Si", "Si", "Si", "Si", "Si"], "positions_A": [[7.982, 7.882, 0.771], [2.049, 7.982, 2.127], [2.007, 1.999, 3.494], [0.112, 1.965, 4.887], [0.019, 7.979, 6.202], [2.017, 7.937, 7.525], [2.115, 1.964, 8.858], [7.955, 2.013, 10.293], [0.021, 4.103, 0.747], [2.02, 4.009, 2.109], [2.023, 5.995, 3.505], [7.982, 6.027, 4.796], [7.979, 4.006, 6.177], [2.045, 4.049, 7.541], [2.008, 6.022, 8.902], [0.04, 5.972, 10.265], [4.009, 0.0, 0.674], [5.946, 7.859, 2.023], [5.988, 1.974, 3.453], [3.887, 1.995, 4.912], [3.975, 7.958, 6.176], [5.97, 0.014, 7.495], [5.868, 1.995, 8.821], [4.028, 1.986, 10.311], [3.982, 3.992, 0.649], [5.975, 4.131, 2.009], [5.963, 6.023, 3.474], [4.001, 5.996, 4.82], [4.002, 4.024, 6.151], [5.941, 3.978, 7.508], [5.981, 5.991, 8.873], [3.956, 6.002, 10.29], [7.982, 7.882, 11.761], [2.049, 7.982, 13.117], [2.007, 1.999, 14.484], [0.112, 1.965, 15.876], [0.021, 4.103, 11.737], [2.02, 4.009, 13.099], [2.023, 5.995, 14.494], [7.982, 6.027, 15.785], [4.009, 0.0, 11.664], [5.946, 7.859, 13.013], [5.988, 1.974, 14.443], [3.887, 1.995, 15.901], [3.982, 3.992, 11.639], [5.975, 4.131, 12.999], [5.963, 6.023, 14.463], [4.001, 5.996, 15.809], [0.021, 0.137, 17.318], [1.91, 0.036, 18.715], [1.987, 2.037, 19.972], [0.058, 2.018, 21.355], [0.062, 0.038, 22.708], [1.913, 0.016, 24.195], [1.968, 2.035, 25.506], [0.032, 2.031, 26.946], [0.016, 3.873, 17.308], [1.987, 3.956, 18.589], [1.989, 5.952, 19.928], [0.013, 5.966, 21.356], [0.026, 3.952, 22.709], [1.993, 3.972, 24.062], [2.051, 5.95, 25.398], [0.109, 5.986, 27.021], [3.969, 0.01, 17.188], [6.079, 7.988, 18.663], [6.012, 2.033, 19.98], [3.953, 2.113, 21.232], [3.951, 0.021, 22.649], [6.098, 0.124, 24.068], [6.026, 2.077, 25.519], [3.965, 2.115, 26.809], [3.954, 3.973, 17.191], [5.988, 3.994, 18.54], [6.01, 5.955, 19.927], [3.995, 5.87, 21.226], [3.971, 3.96, 22.657], [5.995, 3.885, 23.934], [5.922, 5.936, 25.414], [3.859, 5.865, 26.868], [0.021, 0.137, 28.408], [1.91, 0.036, 29.805], [1.987, 2.037, 31.062], [0.058, 2.018, 32.445], [0.016, 3.873, 28.398], [1.987, 3.956, 29.679], [1.989, 5.952, 31.019], [0.013, 5.966, 32.446], [3.969, 0.01, 28.278], [6.079, 7.988, 29.753], [6.012, 2.033, 31.071], [3.953, 2.113, 32.322], [3.954, 3.973, 28.281], [5.988, 3.994, 29.63], [6.01, 5.955, 31.017], [3.995, 5.87, 32.316]]}, "superlattice_after_relaxing": {"cell_A": [[7.99, 0.0, 0.0], [0.0, 7.99, 0.0], [0.0, 0.0, 33.12]], "symbols": ["Ge", "Ge", "Si", "Si", "Si", "Si", "Ge", "Sn", "Si", "Ge", "Si", "Si", "Ge", "Ge", "Si", "Ge", "Si", "Si", "Sn", "Si", "Si", "Si", "Si", "Si", "Si", "Ge", "Si", "Si", "Si", "Si", "Ge", "Ge", "Ge", "Ge", "Si", "Si", "Si", "Ge", "Si", "Si", "Si", "Si", "Sn", "Si", "Si", "Ge", "Si", "Si", "Si", "Si", "Si", "Si", "Si", "Si", "Si", "Si", "Si", "Si", "Si", "Ge", "Si", "Si", "Si", "Sn", "Sn", "Si", "Ge", "Si", "Sn", "Ge", "Ge", "Si", "Si", "Si", "Si", "Si", "Si", "Si", "Sn", "Si", "Si", "Si", "Si", "Si", "Si", "Si", "Si", "Ge", "Sn", "Si", "Ge", "Si", "Si", "Si", "Si", "Si"], "positions_A": [[7.981, 7.981, 0.646], [2.02, 7.976, 2.078], [2.009, 1.992, 3.461], [0.108, 1.963, 4.853], [0.015, 7.982, 6.182], [2.022, 7.934, 7.497], [2.122, 1.957, 8.84], [7.951, 1.997, 10.271], [0.012, 3.994, 0.684], [1.998, 4.005, 2.079], [1.988, 5.995, 3.467], [7.974, 6.028, 4.781], [7.974, 4.002, 6.157], [2.047, 4.052, 7.523], [2.012, 6.031, 8.89], [0.039, 5.99, 10.248], [3.991, -0.046, 0.645], [5.959, 7.868, 1.956], [5.973, 1.964, 3.424], [3.879, 1.991, 4.888], [3.972, 7.95, 6.138], [5.96, 0.014, 7.468], [5.858, 1.99, 8.801], [4.03, 1.981, 10.308], [3.969, 4.035, 0.637], [5.98, 4.115, 1.972], [5.99, 6.027, 3.414], [4.0, 5.999, 4.753], [4.0, 4.032, 6.114], [5.932, 3.979, 7.489], [5.975, 5.998, 8.858], [3.956, 6.006, 10.294], [7.979, 7.882, 11.783], [2.055, 7.987, 13.148], [1.984, 2.028, 14.504], [0.116, 1.987, 15.957], [0.021, 4.104, 11.687], [1.992, 4.005, 13.073], [2.02, 5.969, 14.493], [7.999, 6.0, 15.819], [4.013, 0.004, 11.684], [5.943, 7.856, 13.057], [6.016, 2.0, 14.464], [3.887, 2.134, 15.87], [3.982, 3.987, 11.64], [6.002, 4.127, 12.972], [5.978, 5.986, 14.479], [3.999, 5.873, 15.795], [0.036, -0.038, 17.255], [1.889, -0.034, 18.716], [1.952, 2.045, 19.9], [0.077, 2.021, 21.361], [0.069, 0.046, 22.73], [1.918, 0.021, 24.213], [1.967, 2.039, 25.528], [0.032, 2.044, 26.979], [0.023, 4.03, 17.189], [1.964, 4.038, 18.566], [1.991, 5.95, 19.99], [0.014, 5.966, 21.399], [0.031, 3.945, 22.732], [2.001, 3.965, 24.075], [2.051, 5.947, 25.417], [0.111, 5.971, 27.062], [3.984, -0.014, 17.256], [6.122, 7.962, 18.668], [6.064, 2.035, 19.956], [3.95, 2.116, 21.166], [3.953, 0.043, 22.646], [6.1, 0.133, 24.085], [6.029, 2.082, 25.545], [3.965, 2.114, 26.822], [3.984, 4.023, 17.26], [6.039, 4.024, 18.539], [6.026, 5.955, 19.959], [4.008, 5.867, 21.256], [3.975, 3.939, 22.651], [5.994, 3.873, 23.946], [5.923, 5.931, 25.432], [3.855, 5.865, 26.892], [0.02, 0.148, 28.429], [1.906, 0.063, 29.829], [2.009, 2.017, 31.175], [0.006, 2.045, 32.469], [0.021, 3.862, 28.477], [2.026, 3.936, 29.747], [2.006, 5.979, 31.01], [0.02, 5.931, 32.377], [3.965, 0.019, 28.298], [6.076, 7.997, 29.769], [5.965, 2.023, 31.118], [3.975, 1.993, 32.512], [3.948, 3.963, 28.295], [5.946, 3.99, 29.672], [5.978, 5.97, 31.03], [3.968, 5.994, 32.366]]}, "run_times": ["r²SCAN+rVV10 relaxation of a strained layer in VASP, 2 runs (32 atoms): 1,127 to 1,260 s each on 16 vCPUs (AMD EPYC, Intel Xeon).", "r²SCAN and HSE06 levels of a strained layer in VASP, 2 runs (32 atoms): 918 to 1,080 s each on 16 vCPUs (Intel Xeon).", "r²SCAN levels of a strained layer, without and with spin–orbit coupling, in VASP, 2 runs (32 atoms): 506 to 659 s each on 16 vCPUs (AMD EPYC).", "r²SCAN relaxation of the superlattice in VASP (96 atoms): 913 s on 60 vCPUs (AMD EPYC)."]}